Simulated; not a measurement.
{"formula": "Sc5RuAg4", "space_group": "P4/mmm", "property": "relaxed structure and formation energy", "method": {"name": "r²SCAN", "program": "dft", "known_error": "On alloys and other crystals with few anions or none in our tests, it missed measured formation enthalpies by 0.05 eV per atom and volumes by 1.5% on average. Its competing phases and elements may have used any of our builds. Put on one zero, their energies agreed within 0.13 meV per atom in nine of ten, but about one magnetic run in fifty ended in another state."}, "notes": ["A learned potential took the relaxation's first steps, and DFT finished it. No distortion of lower symmetry was looked for, except any that an order of spins or orbitals brings, so the crystal may be unstable against one.", "The hull is built from a list of measured and predicted phases of these elements, in the same method. Most of those were relaxed by a learned potential and then loosely by DFT, which in a few left the potential's cell as it was.", "In our tests the cohesive energies of 22 transition metals missed by 0.4 eV per atom on average, and a compound carries its elements' errors in proportion.", "The states at the Fermi level are averaged over about 0.1 eV.", "A label such as Sc1 counts that element's sites, in the structure's order.", "The formation energy is relative to hcp Sc (ferromagnetic in r²SCAN, unlike the real metal; the moments lower that metal by about 40 meV per Sc atom), hcp Ru and fcc Ag.", "Our list of phases has no other structure of this formula, so none was compared."], "structure": {"cell": {"a": 3.312, "c": 17.437}, "sites": [["Sc", "1a", 0, 0, 0], ["Sc", "2g", 0, 0, 0.205], ["Sc", "2g", 0, 0, 0.4133], ["Ru", "1d", 0.5, 0.5, 0.5], ["Ag", "2h", 0.5, 0.5, 0.1014], ["Ag", "2h", 0.5, 0.5, 0.3079]], "relaxed_in": "r²SCAN", "before_relaxation": {"source": "a calculated one from the Alexandria database", "space_group": "P4/mmm", "cell": {"a": 3.344, "c": 17.386}, "sites": [["Sc", "1a", 0, 0, 0], ["Sc", "2g", 0, 0, 0.2046], ["Sc", "2g", 0, 0, 0.4126], ["Ru", "1d", 0.5, 0.5, 0.5], ["Ag", "2h", 0.5, 0.5, 0.1013], ["Ag", "2h", 0.5, 0.5, 0.3068]]}}, "values": {"formation_energy_eV_per_atom": -0.359, "energy_above_hull_meV_per_atom": 10, "cohesive_energy_eV_per_atom": 4.15, "band_gap_eV": 0.0, "states_at_fermi_level_per_eV_per_atom": 0.63, "unenhanced_sommerfeld_coefficient_mJ_per_K2_per_mol_of_atoms": 1.49, "density_g_per_cm3": 6.57, "volume_Å3_per_atom": 19.13, "magnetic_order": "none", "dimensions_of_bonding": 3, "is_polar": false, "nearest_neighbours_Å": {"Sc–Ru": 2.79, "Sc–Ag": 2.94}, "neighbours": {"Sc1": "8 Ag at 2.94 Å and 6 Sc (4 at 3.31 and 2 at 3.58 Å)", "Sc2": "8 Ag (4 at 2.95 and 4 at 2.96 Å) and 6 Sc (4 at 3.31, 1 at 3.58 and 1 at 3.63 Å)", "Sc3": "4 Ru at 2.79 Å, 4 Ag at 2.98 Å and 6 Sc (1 at 3.02, 4 at 3.31 and 1 at 3.63 Å)", "Ru": "8 Sc at 2.79 Å, 4 Ru at 3.31 Å and 2 Ag at 3.35 Å", "Ag1": "8 Sc (4 at 2.94 and 4 at 2.96 Å) and 4 Ag at 3.31 Å", "Ag2": "8 Sc (4 at 2.95 and 4 at 2.98 Å), 4 Ag at 3.31 Å and 1 Ru at 3.35 Å"}, "lowest_mixture_of_other_formulas": [{"formula": "ScAg", "space_group": "Pm-3m", "share_of_atoms": 0.6, "formation_energy_eV_per_atom": -0.266, "structure_is_from": "the Materials Project"}, {"formula": "Sc2RuAg", "space_group": "P4/mmm", "share_of_atoms": 0.4, "formation_energy_eV_per_atom": -0.524, "structure_is_from": "OQMD"}], "energy_above_that_mixture_meV_per_atom": 10}, "notes_on_the_results": {"notes": ["No lower state came from starting with parallel or opposed spins."]}, "run_times": {"relaxation_and_ground_state": ["The learned potential PET-MAD, first guess at the structure, which DFT may not use (10 atoms): 17 s on 4 vCPUs (AMD EPYC).", "r²SCAN single point, 10 runs (10 atoms): from 10 s (196 k-points, light settings) to 23 s (484 k-points) on 4 vCPUs (AMD EPYC), summing to 2.5 min.", "r²SCAN single point, 4 runs (20 atoms, spin-polarised, light settings): from 13 s (98 k-points) to 24 s (100 k-points) on 16 vCPUs (AMD EPYC), summing to 65 s.", "r²SCAN relaxation (10 atoms, 256 k-points, 4 steps): 8 s on 16 vCPUs (AMD EPYC).", "r²SCAN single point with band energies (10 atoms, 288 k-points, bands at 141 k-points): 12 s on 16 vCPUs (AMD EPYC).", "Together these used 34 vCPU-minutes."]}}